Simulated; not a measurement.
{"title": "A matched pair for the selective deposition of Mo: MoCp₂H₂, with SiMe₃(NMe₂) as the inhibitor, on Mo(110) and on Si₃N₄", "precursor": "MoCp₂H₂ [bis(cyclopentadienyl)dihydridomolybdenum]", "inhibitor": "SiMe₃(NMe₂) [(dimethylamino)trimethylsilane]", "co-reactant": "H₂ [hydrogen]", "series": ["Selective deposition: each precursor, after SiMe₃(NMe₂) [(dimethylamino)trimethylsilane], on two surfaces. The first is bare Mo(110), and the second is amorphous Si₃N₄ with 4.3 NH₂ and 4.3 NH per nm²", "Selective deposition: MoCp₂H₂ [bis(cyclopentadienyl)dihydridomolybdenum], after each inhibitor, on two surfaces. The first is bare Mo(110), and the second is amorphous Si₃N₄ with 4.3 NH₂ and 4.3 NH per nm²"], "method": "Plane-wave PAW DFT, on periodic slabs. Learned potentials quenched any glass and proposed the poses and paths, and r²SCAN+rVV10 refined the lowest, so it gives the structures, bond lengths and charges. The other functionals' energies are single points on those structures, with hybrids only where the slab has a gap. A lower pose or path may exist, and only a few sorts of first reaction were searched. On a layer those were up to three sorts at what is left of the surface, and one attack on the inhibitor.", "known_errors": "Such calculations failed our test of whether they predict a measured selectivity. A kinetic rule, which we fixed beforehand, turned their energies into a call of growth on one surface, on the other, or with no selectivity. It was right for 22 of 50 published cases (44%), where always saying “no selectivity” is right for 25. Of the 25 selective cases it got 6 and had 3 backwards, and it called 9 of the other 25 selective. Where all the functionals agreed it was right for 19 of 38. On 24 further cases it got 11, as does that same guess. This tests the slabs, the energies and that rule together, and says nothing of any one energy's accuracy. The simpler comparisons of rates that are given here weren't tested themselves, and neither they nor the methods' agreement should be read as a forecast of whether or where a film grows. Each surface is one small, ideal patch, which is taken to stay as it is. A rate is that of the most reactive site that was found, however scarce, so a face with few such sites can seem as reactive as one with many. Steps, grain boundaries, dirt, later reactions, the precursor's decomposition in the gas and the growth of nuclei are left out, so a ratio of first steps' rates isn't a film's selectivity. This method's transition states missed our check against measurements: r²SCAN+rVV10 put 18 of 19, mostly of small molecules on silicon and metals, lower against the gas than experiments do, and was off by 0.38 eV on average (76% of their mean size, or 3.7 decades in a rate at 250 °C), and rev-vdW-DF2 by 0.30 eV (59%). A second check judged r²SCAN+rVV10's mean errors by pass marks that we fixed beforehand. Its measurements are mostly of small molecules, and its desorptions mostly of weakly bound ones, near 200 K. The 55 free-energy barriers to desorption from metals were 22% off, mostly too high, which passes, but is no better than guessing one value for all (rev-vdW-DF2 was 30% off, mostly too low, and misses). Without Au and Ag r²SCAN+rVV10's error is 32%, which would miss. The 31 on bare oxides and graphite were 18% off, which passes (rev-vdW-DF2 was 29% off, and misses). The 20 prefactors of desorption were 1.5 decades off, mostly too high, which only just passes, but is no better than guessing one value for all. The 16 free-energy barriers to a first reaction on metals were 26% off, mostly too low, which misses (rev-vdW-DF2 was 26% off, mostly too low, and misses). The 14 free-energy barriers to a layer's decomposition on metals were 51% off, mostly too high, which misses, and is no better than guessing one value for all (rev-vdW-DF2 was 50% off, and misses). The worst was four times too high, in a perfect layer that left its fragments no free site, and 3 more layers gave no value. The 10 chances that a precursor reacts at a collision were 4.2 decades off, too high in 8, which misses, and is no better than guessing one value for all (rev-vdW-DF2 was 4.0 decades off, too high in 8, and misses). About half of those references are our estimates from the dose that saturates a face, whereas the calculation is for its best site. The 12 chances that H₂ or CH₄ reacts at a collision with a metal were 1.6 decades off, too high in 12, which passes (rev-vdW-DF2 was 1.0 decades off, too high in 10, and passes). The 43 full layers' densities were 27% off, which misses. On metals the outcome was right for 42 of 43 molecules that react on heating, and 18 of 27 that leave whole, which misses. Another 5 of its slowest cases hadn't ended. No rate was checked for a precursor of Mo, Ru or Hf, on a native oxide, or for any precursor on a layer. The Si₃N₄ slab isn't in its lowest form. The values here count from the slab as it was prepared, unless they say otherwise.", "definitions": "Energies are electronic ones, in eV, with no zero-point term. A binding energy, a top and a reaction energy count from the surface and the molecule apart, and are negative where they lie lower. A reaction's top is its highest saddle, or what stands in for one, and its products may lie higher still. Its barrier is that top above the whole molecule's bound state, as it's given. No barrier was searched between that state and the gas or a path's start, so the desorption barrier is taken as the binding's size. A reaction's values are those of the site where its path was followed, and its product may lie lower at another. A table of the fastest reaction's rates takes each method's own fastest at each temperature. But on a layer each reaction's way in from the gas was followed too, and gives the top where it's the harder step. A layer's loss counts from the intact layer, with any co-reactant apart. It's that of one of the better-held molecules, so a weaker one may go sooner, and the last ones later. A method that has no value for it is given r²SCAN+rVV10's in the fates. Those and the uptakes are a freshly dosed layer's, before any co-reactant. A star marks what is bound to the surface, and ·H a molecule or ligand that has taken up a hydrogen.", "rates": {"about": "Rates are by transition-state theory, from each named method's energies on r²SCAN+rVV10's structures, with a value for each temperature. The spread is the range of the methods' logarithms. rev-vdW-DF2 and optB88-vdW are close kin, so their agreement shows little. Gases are ideal, with their translation, rigid rotation, symmetry number and spin. Calculated vibrations are r²SCAN+rVV10's harmonic ones, of the whole molecule and of the surface's light atoms that it engages. A small imaginary one counts as real, and any under 50 cm⁻¹ is raised to that. Estimated vibrations come from a rule of ours, which turns a gas's rigid motions into soft vibrations and is fitted to calculated ones, so their prefactors are only typical ones. On 919 calculated states, most of them outside that fit, it misses the free energy's thermal part by 12% on average (about 13-fold in a rate at 280 °C), and by far more with bulky ligands, so it's shifted to match a like calculated state where there is one. For a bulky precursor that is bonded or reacting on an insulator's layer, that shift instead comes from fits of ours to how tightly its structure is held, made on about 4,000 calculated states. With each face left out in turn, they miss those states' thermal part by 5% on average (about threefold in a rate at 250 °C). They're less sure in the most crowded states, and at a top that is no saddle. On a conductor's layer the same fits are used, and are less sure, since they were made on insulators. They're corrected there by half of their mean miss on the clean face, for that precursor or else for others. Every site is taken to cover 0.2 nm², to match the calculated one, to ignore its neighbours and to trap each molecule that strikes it while it's empty. Desorption follows from that by detailed balance. “At once” marks a constant over kT/h, about 10¹³ s⁻¹, where this theory fails and no spread is given. A reaction's rate is how fast an unreacted site is converted for good, if that were its only reaction. A product can fall back until its by-product leaves, or until a further step uses it up, which is assumed to take a second. Only the time that a site spends unreacted is counted, so a rate can exceed that step's. A layer's group that leaves as a molecule counts as lost only once it's in the gas. An H atom that splits off an arriving molecule on a metal is assumed not to return. The rate includes the wait for a molecule, so it can't exceed the collisions, and methods that all reach that limit may still differ on the barrier. Tunnelling, other conformers and a weakly bound molecule's free gliding are left out, so the spread isn't the whole error. These are single steps on an ideal face, and not rates of growth.", "celsius": [150, 250, 350], "pressures_Pa": {"precursor": 10, "inhibitor": 100, "co-reactant": 100}}, "surfaces": {"Mo(110)": {"is": "bare Mo(110)", "work_function_eV": {"r²SCAN+rVV10": 4.74}}, "Si₃N₄": {"is": "amorphous Si₃N₄ with 4.3 NH₂ and 4.3 NH per nm²", "note": "This is one patch of 1.2 nm² of one glass, whose sites differ from each other and from other patches'. Its top has tetrahedra that share an edge, which may be unusually reactive.", "slab's_band_edges_from_the_vacuum_eV": {"r²SCAN+rVV10": {"highest_filled": -4.53, "lowest_empty": -0.76}, "HSE06-D3(BJ)": {"highest_filled": -5.15, "lowest_empty": -0.75}}}}, "precursor_on_the_clean_surfaces": {"Mo(110)": {"doubts": ["Some of these results are doubtful; see the notes after them."], "whole_molecule": {"held_by": "4 bonds between its Mo and the face's Mo, 7 bonds between its C and the face's Mo and 2 bonds between its H and the face's Mo", "shortest_distances_Å": {"its Mo to the face's Mo": 2.64, "its C to the face's Mo": 2.18, "its H to the face's Mo": 1.93}, "its_most_stretched_bond": "Mo–C, by 85%", "bader_charge_of_the_bound_molecule_e": -1.65, "binding_energy_eV": {"r²SCAN+rVV10": -3.6, "rev-vdW-DF2": -3.22, "optB88-vdW": -3.04, "spread": "0.56 eV (16%)"}, "vibrations": "calculated", "desorption": {"log10_prefactor_per_second_at_250_C": 18.3, "log10_rate_constant_per_second": {"r²SCAN+rVV10": [-25.8, -17.3, -11.6], "rev-vdW-DF2": [-21.2, -13.6, -8.5], "optB88-vdW": [-19.2, -12.0, -7.1], "spread": [6.6, 5.3, 4.5]}}}, "fastest_reaction_by_r²SCAN+rVV10_at_250_C": {"equation": "MoCp₂H₂ → MoH(C₅H₅)₂* + H*", "doubts": ["Some of these results are doubtful; see the notes after them."], "sort": "scission of its Mo–H bond", "lengths_at_its_top_Å": {"Mo–H, parting": 1.85}, "bader_charge_of_the_gas's_atoms_at_its_end_e": -1.76, "reaction_energy_eV": {"r²SCAN+rVV10": -4.38, "rev-vdW-DF2": -3.92, "optB88-vdW": -3.73, "spread": "0.65 eV (15%)"}, "vibrations": "calculated", "log10_prefactor_per_second_at_250_C": 12.9, "notes_on_the_results": {"doubts": ["Another proposed path, which might be lower, came to nothing in DFT.", "Its saddle is very loose, or another motion's."]}}, "other_reactions": [{"equation": "MoCp₂H₂ → C₁₀H₁₁Mo* + H*, by C–H scission", "r²SCAN+rVV10": {"reaction_energy_eV": -3.77}}], "notes_on_the_results": {"doubts": ["The bound molecule has a bond far longer than in the gas (Mo–C, by 85%), so it's only loosely called whole. Its binding, and the barriers that count from it, are those of a molecule that has already opened or partly come apart."]}}, "Si₃N₄": {"cell": "1.16 nm², 105 atoms before the gas, 1×1 k-points and 510 eV", "whole_molecule": {"held_by": "1 dihydrogen bond between its H and the face's H", "shortest_distances_Å": {"its H to the face's H": 1.98}, "bader_charge_of_the_bound_molecule_e": 0.03, "binding_energy_eV": {"r²SCAN+rVV10": -0.87, "rev-vdW-DF2": -0.76, "optB88-vdW": -0.96, "HSE06-D3(BJ)": -0.99, "ωB97M-V": -0.96, "spread": "0.23 eV (26%)"}, "vibrations": "calculated", "desorption": {"log10_prefactor_per_second_at_250_C": 17.2, "log10_rate_constant_per_second": {"r²SCAN+rVV10": [8.2, 9.9, 11.1], "rev-vdW-DF2": [9.5, 11.0, 11.9], "optB88-vdW": [7.1, 9.1, 10.4], "HSE06-D3(BJ)": [6.7, 8.7, 10.1], "ωB97M-V": [7.1, 9.1, 10.3], "spread": [2.8, 2.3, 1.8]}}}, "fastest_reaction_by_r²SCAN+rVV10_at_250_C": {"equation": "N–H* + MoCp₂H₂ → N–MoH₂(C₅H₅)* + CpH", "sort": "exchange of its C₅H₅ with the face's N–H", "lengths_at_its_top_Å": {"N–H, parting": 1.36, "H–C, forming": 1.33, "Mo–N, forming": 2.17}, "reaction_energy_with_the_by_product_in_the_gas_eV": {"r²SCAN+rVV10": 1.8, "rev-vdW-DF2": 1.73, "optB88-vdW": 1.5, "HSE06-D3(BJ)": 1.7, "ωB97M-V": 1.82, "spread": "0.32 eV (18%)"}, "the_same_with_the_product_settled_to_a_lower_form_which_the_rates_do_not_use_eV": {"r²SCAN+rVV10": 1.36, "rev-vdW-DF2": 1.35, "optB88-vdW": 1.15, "HSE06-D3(BJ)": 1.21, "ωB97M-V": 1.31, "spread": "0.21 eV (15%)"}, "desorption_barrier_of_the_by_product_eV": {"r²SCAN+rVV10": 1.24, "rev-vdW-DF2": 1.16, "optB88-vdW": 1.24, "HSE06-D3(BJ)": 1.14, "ωB97M-V": 1.03, "spread": "0.21 eV (17%)"}, "vibrations": "calculated", "log10_prefactor_per_second_at_250_C": 11.7}, "other_reactions": [{"equation": "N–H* + MoCp₂H₂ → N–MoH(C₅H₅)₂* + H₂", "r²SCAN+rVV10": {"reaction_energy_with_the_by_product_in_the_gas_eV": -0.03}}]}}, "inhibitor_on_the_clean_surfaces": {"Mo(110)": {"whole_molecule": {"held_by": "1 bond between its N and the face's Mo", "shortest_distances_Å": {"its N to the face's Mo": 2.45}, "its_most_stretched_bond": "Si–N, by 5%", "bader_charge_of_the_bound_molecule_e": -0.12, "binding_energy_eV": {"r²SCAN+rVV10": -1.33, "rev-vdW-DF2": -1.1, "optB88-vdW": -1.15, "spread": "0.23 eV (17%)"}, "vibrations": "calculated", "desorption": {"log10_prefactor_per_second_at_250_C": 18.6, "log10_rate_constant_per_second": {"r²SCAN+rVV10": [3.2, 6.1, 8.1], "rev-vdW-DF2": [5.9, 8.4, 10.0], "optB88-vdW": [5.3, 7.9, 9.6], "spread": [2.7, 2.3, 1.9]}}}, "fastest_reaction_by_r²SCAN+rVV10_at_250_C": {"equation": "SiMe₃(NMe₂) → C₅H₁₄NSi* + H*, by C–H scission", "doubts": ["Some of these results are doubtful; see the notes after them."], "sort": "scission of one of its C–H bonds", "lengths_at_its_top_Å": {"C–H, parting": 1.43}, "bader_charge_of_the_gas's_atoms_at_its_end_e": -1.11, "reaction_energy_eV": {"r²SCAN+rVV10": -2.35, "rev-vdW-DF2": -2.03, "optB88-vdW": -1.97, "spread": "0.38 eV (16%)"}, "vibrations": "calculated", "log10_prefactor_per_second_at_250_C": 12.0, "notes_on_the_results": {"doubts": ["Its reaction energy is that of a lower form of the product, to which no way was calculated."]}}, "other_reactions": [{"equation": "SiMe₃(NMe₂) → SiC₄H₁₂N* + CH₃*", "doubts": ["Some of these results are doubtful; see the notes after them."], "r²SCAN+rVV10": {"reaction_energy_eV": -2.36}, "notes_on_the_results": {"doubts": ["Its reaction energy is that of a lower form of the product, to which no way was calculated."]}}, {"equation": "SiMe₃(NMe₂) → SiMe₃* + NMe₂*", "doubts": ["Some of these results are doubtful; see the notes after them."], "r²SCAN+rVV10": {"reaction_energy_eV": -2.42}, "notes_on_the_results": {"doubts": ["No path was found.", "On its path the molecule comes near its periodic image, so the values include that contact."]}}]}, "Si₃N₄": {"cell": "1.16 nm², 105 atoms before the gas, 1×1 k-points and 510 eV", "whole_molecule": {"held_by": "1 hydrogen bond between its N and the face's H", "shortest_distances_Å": {"its N to the face's H": 2.12}, "bader_charge_of_the_bound_molecule_e": 0.01, "binding_energy_eV": {"r²SCAN+rVV10": -0.71, "rev-vdW-DF2": -0.63, "optB88-vdW": -0.85, "HSE06-D3(BJ)": -0.76, "ωB97M-V": -0.79, "spread": "0.22 eV (31%)"}, "vibrations": "calculated", "desorption": {"log10_prefactor_per_second_at_250_C": 17.7, "log10_rate_constant_per_second": {"r²SCAN+rVV10": [10.6, 12.0, 12.9], "rev-vdW-DF2": [11.5, 12.8, "at once"], "optB88-vdW": [9.0, 10.7, 11.8], "HSE06-D3(BJ)": [10.0, 11.5, 12.5], "ωB97M-V": [9.7, 11.3, 12.3], "spread": [2.5, 2.1, null]}}}, "fastest_reaction_by_r²SCAN+rVV10_at_250_C": {"equation": "N–H* + SiMe₃(NMe₂) → N–SiMe₃* + HNMe₂", "sort": "exchange of its NMe₂ with the face's N–H", "lengths_at_its_top_Å": {"N–H, parting": 1.58, "H–N, forming": 1.1, "Si–N, forming": 2.41}, "reaction_energy_with_the_by_product_in_the_gas_eV": {"r²SCAN+rVV10": -0.42, "rev-vdW-DF2": -0.34, "optB88-vdW": -0.43, "HSE06-D3(BJ)": -0.54, "ωB97M-V": -0.44, "spread": "0.20 eV (48%)"}, "desorption_barrier_of_the_by_product_eV": {"r²SCAN+rVV10": 0.5, "rev-vdW-DF2": 0.45, "optB88-vdW": 0.59, "HSE06-D3(BJ)": 0.53, "ωB97M-V": 0.55, "spread": "0.14 eV (28%)"}, "vibrations": "calculated", "log10_prefactor_per_second_at_250_C": 11.4}}}, "inhibitor_layers": {"Mo(110)": {"form": "a layer of SiC₅H₁₄N from SiMe₃(NMe₂), held by C–Mo and N–Mo bonds (SiMe₃(NMe₂) → SiC₅H₁₄N* + ½ H₂)", "molecules_in_the_cell": 3, "molecules_per_nm2": 2.0, "height_Å": 5.5, "bonds_to_the_face": {"C–Mo": {"for_each_molecule": 2.3, "mean_Å": 2.36}, "N–Mo": {"for_each_molecule": 1.0, "mean_Å": 2.44}}, "share_of_the_face_hidden_from_above": 0.82, "widest_opening_from_above_Å": 1.9, "widest_opening_with_one_missing_Å": 7.2, "energy_of_adding_the_first_eV": {"r²SCAN+rVV10": -1.64, "rev-vdW-DF2": -1.46, "optB88-vdW": -1.42, "spread": "0.22 eV (13%)"}, "loss_by_heat": {"equation": "C₅H₁₄NSi* → CH₂* + C₄H₁₂NSi*", "doubts": ["Only the scission of one of each molecule's Si–C bonds was searched. Its other bonds may part far sooner.", "Some of these results are doubtful; see the notes after them."], "reaction_energy_eV": {"r²SCAN+rVV10": -0.34, "rev-vdW-DF2": -0.27, "optB88-vdW": -0.13, "spread": "0.21 eV (62%)"}, "vibrations": "calculated and estimated", "log10_rate_of_crossing_its_top_per_molecule_per_second": {"r²SCAN+rVV10": [9.5, 10.1, 10.5], "rev-vdW-DF2": [9.8, 10.3, 10.7], "optB88-vdW": [8.6, 9.4, 9.9], "spread": [1.2, 0.9, 0.8]}, "notes_on_the_results": {"doubts": ["By r²SCAN+rVV10 at 250 °C its product mostly falls back, so its rate of crossing is an upper limit on its decomposing by this path.", "In C₅H₁₄NSi* → CH₂* + C₄H₁₂NSi* nothing was followed to the gas. Its products lie where the path ended, which may be far above their lowest places. So the molecule may decompose nearly as fast as it crosses that top."]}}, "loss_by_H₂": {"equation": "C₅H₁₄NSi* + H₂ → SiMe₃(NMe₂) + H*", "doubts": ["Some of these results are doubtful; see the notes after them."], "reaction_energy_with_the_by_product_in_the_gas_eV": {"r²SCAN+rVV10": 0.46, "rev-vdW-DF2": 0.46, "optB88-vdW": 0.58, "spread": "0.12 eV (26%)"}, "vibrations": "calculated", "notes_on_the_results": {"doubts": ["Its path passes through a minimum at -1.47 eV in r²SCAN+rVV10, and its rate includes the wait there, with another state's vibrations standing in for that minimum's.", "This is of H₂'s binding. The bound molecule has a bond far longer than in the gas (H–H, by 25%), so it's only loosely called whole.", "The layer is crowded, in that its weakest molecule gains 0.4 eV less than a lone one in r²SCAN+rVV10. Any one molecule's loss can relieve that, so a fast loss may only thin the layer."]}}}, "Si₃N₄": {"no_layer": "No layer was built, since by r²SCAN+rVV10 the whole molecule leaves within a second even at 100 °C, and no reaction that was found would leave a lasting product within an hour at 1 kPa and up to 400 °C."}}, "precursor_on_a_full_layer": {"Mo(110)": {"note": "These take the layer as given, though r²SCAN+rVV10 doesn't show it to stay at 150 or 250 or 350 °C.", "cell": "1.54 nm², with 151 atoms in the slab and its layer, 2×2 k-points and a cutoff of 510 eV", "doubts": ["Some of these results are doubtful; see the notes after them."], "not_searched": ["The products of an attack at the N that anchors the inhibitor, with a ligand going to the face's Mo didn't keep their bonds as DFT relaxed them."], "whole_molecule": {"held_by": "no bond or hydrogen bond, going by distances", "shortest_distances_Å": {"its Mo to an inhibitor's H": 3.17}, "height_of_its_Mo_above_the_undisturbed_layer's_highest_heavy_atom_Å": 2.3, "bader_charge_of_the_bound_molecule_e": 0.01, "binding_energy_eV": {"r²SCAN+rVV10": -0.65, "rev-vdW-DF2": -0.57, "optB88-vdW": -0.77, "spread": "0.20 eV (31%)"}, "vibrations": "estimated", "desorption": {"log10_prefactor_per_second_at_250_C": 17.0, "log10_rate_constant_per_second": {"r²SCAN+rVV10": [10.7, 11.9, 12.7], "rev-vdW-DF2": [11.6, 12.7, "at once"], "optB88-vdW": [9.2, 10.7, 11.7], "spread": [2.4, 2.0, null]}}}, "notes_on_the_results": {"doubts": ["The whole precursor also has a lower state between the inhibitors. The rates don't wait in it, and so may be too high where it's cool."]}}}, "precursor_on_a_layer_with_one_molecule_missing": {"Mo(110)": {"note": "These take the layer as given, though r²SCAN+rVV10 doesn't show it to stay at 150 or 250 or 350 °C.", "cell": "1.54 nm², with 130 atoms in the slab and its layer, 2×2 k-points and a cutoff of 510 eV", "not_searched": ["No further reaction was searched, since in the learned potential the precursor reacts freely with the face itself."], "whole_molecule": {"held_by": "bonding of its Mo to the face's Mo, bonding of its H to the face's Mo and bonding of its C to the face's Mo", "shortest_distances_Å": {"its Mo to the face's Mo": 2.64}, "height_of_its_Mo_above_the_undisturbed_layer's_highest_heavy_atom_Å": -2.6, "bader_charge_of_the_bound_molecule_e": -1.1, "binding_energy_eV": {"r²SCAN+rVV10": -2.67, "rev-vdW-DF2": -2.43, "optB88-vdW": -2.56, "spread": "0.24 eV (9%)"}, "vibrations": "estimated", "desorption": {"log10_prefactor_per_second_at_250_C": 16.0, "log10_rate_constant_per_second": {"r²SCAN+rVV10": [-16.2, -10.1, -5.9], "rev-vdW-DF2": [-13.3, -7.7, -3.9], "optB88-vdW": [-14.9, -9.0, -5.0], "spread": [2.9, 2.4, 2.0]}}}}}, "comparison": {"about": "These are calculated steps on ideal slabs, and no forecast of whether or where a film grows, even where the methods agree. A rule that we built on such steps called 22 of 50 published cases of selective deposition rightly (44%), where always saying “no selectivity” gets 25. What follows comes from the same states as the rates above. The precursor's uptake is how often an empty site gains it for at least a second. Where the bound molecule stays that long, every collision is assumed to count, less any that a calculated saddle before that state turns back. Otherwise it's the collisions times the chance of its likeliest reaction that leaves its central atom there. It has a range where a product can fall back or carry that atom off, or where the whole molecule, if it ignored its neighbours, would fill most sites but leaves within a second, as the further step that uses that state up takes a second or no time. Where r²SCAN+rVV10 has a by-product leave within that second, its calculated exit is the further step, and gives no range. By our own criterion the inhibitor stays where a lone molecule takes the layer's form within 100 s at 100 Pa, and then can't return to the gas within a second. A form that loses an H to a metal, or an acidic one to a bare metallic nitride's N or a metal's adsorbed O (whose hop to the metal is assumed), stays instead unless it's over 0.2 eV uphill in free energy, with that H adsorbed or gone as H₂ at 0.1 Pa, and always where we lack the H's energy. The layer is then taken to be complete, unless heat removes one of its molecules, or takes one over the top of a scission on a metal (other than a β hydrogen's), within a second, which may only thin it, and the precursor then has no rate. Nor has it where a form that wouldn't last crosses such a top, or loses one of two fragments other than H, sooner than it returns to the gas. Otherwise, where no form stays the surface is taken to be clean, though a few molecules may still break there, and where only another form does, whose layer wasn't calculated, the precursor has no rate. A layer is full by our own cut-off on what a further molecule gains, and a missing molecule's site is as it was before the inhibitor came. Further bonds, cross-links and reactions of a molecule's leftover ligands are left out, and only a few sorts of loss were searched. A form that has given off a by-product is assumed not to return, though on a hydroxylated oxide it might, by taking a neighbouring OH's proton.", "the_inhibitor's_fate": {"Mo(110)": {"note": "These leave out a possible way of decomposing, which wasn't searched.", "r²SCAN+rVV10": ["thins or decomposes", "thins or decomposes", "thins or decomposes"], "rev-vdW-DF2": ["thins or decomposes", "thins or decomposes", "thins or decomposes"], "optB88-vdW": ["thins or decomposes", "thins or decomposes", "thins or decomposes"]}, "Si₃N₄": {"r²SCAN+rVV10": ["reacts too slowly to stay", "reacts too slowly to stay", "reacts too slowly to stay"], "rev-vdW-DF2": ["reacts too slowly to stay", "reacts too slowly to stay", "reacts too slowly to stay"], "optB88-vdW": ["reacts too slowly to stay", "reacts too slowly to stay", "reacts too slowly to stay"], "HSE06-D3(BJ)": ["reacts too slowly to stay", "reacts too slowly to stay", "reacts too slowly to stay"], "ωB97M-V": ["reacts too slowly to stay", "reacts too slowly to stay", "reacts too slowly to stay"]}}, "log10_of_the_precursor's_uptake_on_Mo(110)_over_that_on_Si₃N₄": {"without the inhibitor": {"r²SCAN+rVV10": [21.8, 18.7, 16.6], "rev-vdW-DF2": [21.3, 18.3, 16.2], "optB88-vdW": [18.5, 16.1, 14.3], "spread": [3.3, 2.6, 2.3]}}, "at_250_C": {"without the inhibitor": "By r²SCAN+rVV10, on Mo(110) the precursor binds by 3.6 eV and stays, and is assumed to be taken up at every collision, which is an upper limit, as any barrier on its way in is left out. On Mo(110) its bound state already has a bond far longer than in the gas, and so is partly reacted. On Si₃N₄ the precursor is taken up by reacting (N–H* + MoCp₂H₂ → N–MoH₂(C₅H₅)* + CpH), at under 10^-10 s⁻¹. Its calculated uptake is at least tenfold faster on Mo(110) by all 3 methods."}}, "run_times": {"about": "Measured hours of all the calculations that this pair draws on, most of which other records share. A card is a GPU.", "programs": ["dft", "dft", "PET-MAD-S 1.6.0", "simple-dftd3 1.7"], "r²SCAN+rVV10": {"core_hours": 1943.64, "card_hours": 0.19}, "rev-vdW-DF2": {"core_hours": 216.09}, "optB88-vdW": {"core_hours": 159.26}, "HSE06-D3(BJ)": {"core_hours": 15.25, "card_hours": 0.02}, "ωB97M-V": {"core_hours": 61.46, "card_hours": 0.05}, "searches, and other runs": {"core_hours": 515.24, "card_hours": 0.21}}}